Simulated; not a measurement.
{"formula": "ZnInGaO4", "space_group": "R3m", "property": "point defect", "of": {"defect": "Hf on Zn's site"}, "method": {"name": "HSE06 supercell at one k-point, with the atoms relaxed from where r²SCAN left them after a search in PBEsol, and corrected for its size, with r²SCAN's changes of energy in a larger supercell of 175 atoms", "program": "VASP 6.6.1, with our DFT code for the band gap and the permittivities, and pydefect 0.10.1 for the correction", "known_error": "Twelve levels of V to Ni in five semiconductors, none an oxide or halide, lay 0.2 eV too near the valence band on average and up to 0.75; those tests had no larger supercell, no relaxation in the hybrid and no 4d or 5d guest. This method failed a later check on impurities of many sorts, though it would have passed without the cases in Ge. It missed 11 of 52 measured levels, and we allowed at most a fifth. With each missed one put at a band edge, it was off by 17% of the gap on average, and a guess of mid-gap by 24%. That leaves out 54 more, which it hadn't settled or hadn't been run for. Of the 33 in hosts other than Ge it missed 2, and was off by 9%, against that guess's 24%."}, "notes": ["Charges from +2 to 0 were calculated, in a supercell of 63 atoms whose images lie 9.9 Å apart. There, at one mean-value k-point, away from Γ, VASP relaxed eleven defect structures with PBEsol, and then, with r²SCAN, the best at each charge that the defect held. A relaxation stops, often at its first step in the second functional, once it is predicted to gain under 4 meV more in the first or 8 meV in the second, and that gain is counted. One that runs out of steps may have up to 50 meV left. The size correction (after Kumagai and Oba) uses a static permittivity of 9.4 to 13.0 by axis.", "Each charge's spin was chosen at a k-point that splits degenerate levels, and in PBEsol unless another came close there, so a higher one may be the true one. Only the nearest neighbours are listed, so longer bonds may be left out.", "Spin–orbit coupling is left out, though it is strong in the 5d shell of Hf, so any level or spin that involves that shell is less sure.", "The remaining notes are on the crystal's structure and ground state.", "The gap of an oxide of Zn, Cd, In or tetravalent Sn in r²SCAN is often half the real one."], "caution": "Some of these results are doubtful; see the notes after them.", "values": {"host_band_gap_eV": 3.03, "stable_charges": [2, 1, 0], "further_charges_may_be_stable": true, "transition_levels": [{"charges": "+2/+1", "above_valence_band_eV": 2.92, "below_conduction_band_eV": 0.11, "kind": "shallow donor"}, {"charges": "+1/0", "above_valence_band_eV": 3.0, "below_conduction_band_eV": 0.03, "kind": "shallow donor"}]}, "structure": {"cell": {"a": 3.311, "c": 25.764}, "sites": [["Zn", "3a", 0, 0, 0], ["In", "3a", 0, 0, 0.2157], ["Ga", "3a", 0, 0, 0.4316], ["O", "3a", 0, 0, 0.0977], ["O", "3a", 0, 0, 0.3553], ["O", "3a", 0, 0, 0.5074], ["O", "3a", 0, 0, 0.9235]], "relaxed_in": "r²SCAN", "starting_structure": "a calculated one from the Materials Project"}, "ground_state": {"method": "r²SCAN", "program": "our DFT code", "energy_above_hull_meV_per_atom": 22, "magnetic_order": "none"}, "notes_on_the_results": {"notes": ["VASP then relaxed the perfect cell and two of the defect's structures in HSE06, on the same lattice. The perfect cell's atoms moved by up to 0.02 Å, which gained 0.02 eV, and the defect's structures were given the same moves beforehand. The valence-band top is the perfect cell's highest level, moved by r²SCAN's step from its k-point to the true top. The gap of 3.03 eV is HSE06's by our DFT code on r²SCAN's structure, plus the 0.02 eV by which relaxing widened it at the cell's k-point.", "With r²SCAN, VASP also relaxed the states that are stable or nearly so in a larger supercell, of 175 atoms whose images lie 12.8 Å apart, and corrected them likewise. That changed their energies by −0.07 eV at +2. HSE06 wasn't run in that cell, and its energies at those charges are given the same changes.", "As the Fermi level rises through the gap, the defect's charge goes from +2 to +1, then 0. (+2/+1) is shallow: no deeper state of its electron was found, and a hydrogen-like model with a calculated band mass of 0.23 free-electron masses binds it by roughly 0.11 eV. (+1/0) is shallow: no deeper state of its electron was found, and a hydrogen-like model with a calculated band mass of 0.23 free-electron masses binds it by roughly 0.029 eV. No negative state was found to be stable in the gap.", "Counting from the valence-band top, the study from r²SCAN's energies, in HSE06's gap of 3.01 eV on r²SCAN's structure, has (+2/+1) shallow, about 0.11 eV from the conduction-band bottom by a hydrogen-like model; (+1/0) shallow, about 0.029 eV from the conduction-band bottom by a hydrogen-like model.", "At a charge of +2, it has 5 O at 1.96 to 2.30 Å, where Zn had 4 O at 1.99 Å.", "In HSE06 some of the charge is in a band at a charge of +1, so that state is left out.", "The defect's own relaxation in HSE06 gained 0.01 eV at +2.", "Where Hf has a partly filled d or f shell, its levels are less sure, since its starting structures and spins come from semilocal functionals, and a hybrid too can misplace such a shell. No run was made at a negative charge, since the search stops where PBEsol shows no level of the defect's own for more electrons, so such a state isn't ruled out.", "These further numbers aren't settled. A state at a charge of +1 isn't counted, since some of the charge is in a band. If it is counted, then by HSE06's own states, at +2 and +1, (+2/+1) lies 0.33 eV inside the conduction band. The energy of so spread an electron depends on the cell. At its one k-point, the perfect crystal's lowest empty level lies 0.98 eV above the conduction-band bottom, and the electron gains up to 0.18 eV by exchange with itself.", "A shallow level's depth isn't the hybrid's own, since the model takes its mass and permittivity from the study in r²SCAN. HSE06 often makes so wide a gap too narrow, by a few tenths of an eV or, in the widest, by over 2 eV, so levels may lie further from one edge or both than is given, and one just inside the true gap may be missed.", "The functionals r²SCAN, HSE06 and DD-RSH-CAM agree that this defect can turn positive (a donor level), and that it is stable at a charge of +2, +1 and 0. A level counts here however deep it is, and needn't dope the crystal. Further charges may be stable in each. Of the levels that can be compared, (+2/+1) differs most: r²SCAN, HSE06 and DD-RSH-CAM make it shallow by the same hydrogen-like model, and differ by 2% of the gap. These results aren't independent: each hybrid starts from r²SCAN's structures and spins and tries no other charge, and r²SCAN takes HSE06's band edges.", "Across a series of dopants on Zn's site in this crystal, r²SCAN, HSE06 and DD-RSH-CAM mostly agree on the trend of the levels that all three give as values. Among 15 dopants, 74 pairs of those levels have the same charges and lie at least 5% of the gap apart in some functional, and all three put 62 of these pairs in the same order. That leaves out any level that one of them doesn't settle, on which they may agree less. On whether a dopant can turn positive, negative, both or neither anywhere in the gap, they agree for 13 of the 15 whose stable charges all three give."]}, "run_times": {"this_property": ["Our DFT code, r²SCAN single point (7 atoms, 121 k-points): 4 s on 4 vCPUs (AMD EPYC).", "Our DFT code, HSE06 single point with band energies (7 atoms, 121 k-points, bands at 3 k-points): 31 s on 16 vCPUs (AMD EPYC).", "Our DFT code, r²SCAN single point with band energies (7 atoms, 432 k-points, bands at 4 k-points): 5 s on 4 vCPUs (AMD EPYC).", "Our DFT code, r²SCAN DFPT Γ-point phonons, permittivity and Born charges with their ground state (7 atoms, 256 k-points, further k-points of its own for the field's response): 15 s on 16 vCPUs (AMD EPYC).", "pydefect, finite-size charge corrections, 9 runs: 2 to 4 s each on 4 vCPUs (AMD EPYC), summing to 24 s.", "Its runs, timed or not, include those on the perfect crystal, and the semilocal search for the defect's structures."]}}